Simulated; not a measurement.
{"formula": "K2La2SnS6", "space_group": "C2/m", "property": "electric field gradients and quadrupole couplings", "method": {"name": "r²SCAN+rVV10", "program": "dft", "known_error": "In our tests on 74 crystals, 83 quadrupole couplings of various elements lay typically 10% from the measured ones, and within 25% four times in five, though small ones can be far off."}, "notes": ["The gradients are for atoms at rest. Vzz is the tensor's principal value of largest size. A coupling is the size of eQVzz/h, for the isotope's tabulated quadrupole moment Q (Stone, IAEA, INDC(NDS)-0833, 2021). A site's number counts its element's sites in the structure's order.", "Spin–orbit coupling is left out, which can move the gradients at and beside Sn. In our tests it moved some heavy elements' by next to nothing, and Bi's in Bi₂Se₃ by over half.", "The remaining notes are on the crystal's structure and ground state.", "The gap in r²SCAN+rVV10 is typically 20 to 30% too narrow, by our tests."], "values": {"sites": {"K": {"Vzz_1e21_V_per_m2": -1.73, "asymmetry": 0.13, "isotope": "39K", "quadrupole_coupling_size_MHz": 2.52, "highest_NQR_line_MHz": 1.27}, "La": {"Vzz_1e21_V_per_m2": 7.97, "asymmetry": 0.21, "Vzz_axis": "at 61° to its shortest bond (to S)", "isotope": "139La", "quadrupole_coupling_size_MHz": 39.7, "highest_NQR_line_MHz": 8.47}, "Sn": {"Vzz_1e21_V_per_m2": -5.23, "asymmetry": 0.21}, "S1": {"Vzz_1e21_V_per_m2": 10.2, "asymmetry": 0.04, "isotope": "33S", "quadrupole_coupling_size_MHz": 17.1, "highest_NQR_line_MHz": 8.55}, "S2": {"Vzz_1e21_V_per_m2": 9.03, "asymmetry": 0.08, "isotope": "33S", "quadrupole_coupling_size_MHz": 15.1, "highest_NQR_line_MHz": 7.58}}}, "structure": {"cell": {"a": 7.158, "b": 12.168, "c": 7.779, "beta": 107.86}, "sites": [["K", "4g", 0, 0.1713, 0], ["La", "4h", 0, 0.3334, 0.5], ["Sn", "2c", 0, 0, 0.5], ["S", "4i", 0.2268, 0, 0.3008], ["S", "8j", 0.2212, 0.1537, 0.7024]], "relaxed_in": "r²SCAN+rVV10", "starting_structure": "a calculated one from the Alexandria database"}, "ground_state": {"method": "r²SCAN+rVV10", "program": "dft", "energy_above_hull_meV_per_atom": 96, "magnetic_order": "none"}, "run_times": {"this_property": ["r²SCAN+rVV10 single point with electric field gradients (11 atoms, 135 k-points): 10 s on 16 vCPUs (Intel Xeon)."]}}